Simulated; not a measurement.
{"formula": "CdInPSe", "space_group": "R3m", "property": "large polarons", "method": {"name": "r²SCAN+rVV10, by Fröhlich's model and Feynman's solution of it, from the band masses, the Born charges and the vibrations at Γ, with the response to a field in r²SCAN", "program": "dft", "known_error": "In our tests on six simple semiconductors and halides, the electrons' coupling lay within 20% of the value that follows from measurements in five (listed by Devreese, arXiv:cond-mat/0004497) and was half of it in CuCl (whose measured phonon we took from memory), and holes, edges of d or f bands and compounds of Pb, Bi or Po weren't tested."}, "notes": ["Spin–orbit coupling is left out. Where an edge is made of the levels of In or Se, other than s levels, it can change that carrier's mass severalfold, and the other values change with the mass.", "Masses are in electron masses, at the polar phonons' energy from each band edge, and α is the Fröhlich coupling. The model leaves out short-range forces, which can trap a carrier whatever its α."], "caution": "Some of these results are doubtful; see the notes after them.", "values": {"electron_frohlich_coupling": 0.203, "electron_polaron_binding_meV": 6.4, "electron_polaron_mass_m_e": 0.081, "hole_frohlich_coupling": 0.485, "hole_polaron_binding_meV": 15, "hole_polaron_mass_m_e": 0.49, "mean_longitudinal_polar_phonon_meV": 32}, "structure": {"cell": {"a": 4.211, "c": 20.953}, "sites": [["Cd", "3a", 0, 0, 0], ["In", "3a", 0, 0, 0.4903], ["P", "3a", 0, 0, 0.1207], ["Se", "3a", 0, 0, 0.6165]], "relaxed_in": "r²SCAN+rVV10", "starting_structure": "a calculated one, made by putting other elements into a structure from the Materials Project or the Crystallography Open Database and relaxing it with the learned potential PET-OMat"}, "ground_state": {"method": "r²SCAN+rVV10", "program": "dft", "energy_above_hull_meV_per_atom": 18, "magnetic_order": "none"}, "notes_on_the_results": {"notes": ["ε∞ is 8.17 and ε₀ is 11.4, and 1/ε∞ − 1/ε₀, as a mean over directions, is 0.0344. The longitudinal polar modes that screen most lie between 22 and 41 meV.", "Electrons, at Γ: the conductivity mass is 0.079, and α uses ⟨√m⟩² = 0.079. Summed over the polar modes, α is 0.20, and with a mean phonon of 32 meV the length √(ħ/2mω) is 39.2 Å. The polaron is bound by 6.4 meV, and its mass is 0.081.", "Holes, at Γ: the conductivity mass is 0.45, and α uses ⟨√m⟩² = 0.45, over 2 bands. Summed over the polar modes, α is 0.48, and with a mean phonon of 31 meV the length √(ħ/2mω) is 16.5 Å. The polaron is bound by 15.4 meV, and its mass is 0.49. With the band's anisotropy, the coupling is taken to add to the polaron's mass as α = 0.58 would in a round band. By direction and band, the masses run from about 0.060 to 2.3 or more, so one mass stands for them only roughly.", "With so narrow a calculated gap, ε∞ and a light band's mass can be far off, and the polarons' values with them.", "The remaining notes are on the crystal's structure and ground state.", "At its size, the gap in r²SCAN+rVV10 is typically 20 to 40% too narrow, by our tests, and can be under half the real one."]}, "run_times": {"this_property": ["r²SCAN+rVV10 finite-difference Γ-point phonons with their ground state (4 atoms, 242 k-points): 19 s on 16 vCPUs (AMD EPYC).", "r²SCAN DFPT permittivity and Born charges with their ground state (4 atoms, 242 k-points, 1,323-point k-mesh for the density and further k-points of its own for the field's response): 1.7 min on 4 vCPUs (AMD EPYC).", "r²SCAN+rVV10 single point with band energies (4 atoms, 242 k-points, bands at 56 k-points): 7 s on 4 vCPUs (AMD EPYC).", "Together these used 12 vCPU-minutes."]}}